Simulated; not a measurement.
{"material": "amorphous Ge₃₈As₂₃Te₃₉", "family": "selector and phase-change alloys", "design": {"base": "As", "second": "Ge", "second_percent": 38, "third": "Te", "third_percent": 39, "fourth": null, "fourth_percent": 0}, "nominal_atomic_percent": {"As": 23.0, "Ge": 38.0, "Te": 39.0}, "method": "One cell of this glass, which learned potentials quenched from the melt and DFT then relaxed. One cell's values scatter about the glass's. The melts were cooled under a load, which was chosen to bring six trial glasses near their measured densities. So fast a quench leaves more disorder than a real glass has, and the composition may really crystallise or unmix. VASP then calculated the cells in r²SCAN+rVV10 at one k-point, without spin. A cell counts as relaxed if no force is over 0.15 eV/Å. A learned potential proposes how the ions follow a strain or a field, and directions in which it slides are pinned. That can leave one cell's modulus a fifth too high. The moduli are Voigt's averages, an upper bound. Neighbours are counted within 0.4 Å of the sum of their covalent radii but not across four-membered rings, and their means are over the atoms. The mean bond length averages each kind of bond's median. The formation energy is from the elements' crystals and molecules, whose runs had their own cutoff and k-meshes, with no correction. The electrons' responses are plain r²SCAN's. The spectrum is of independent electrons on a finer mesh, with the empty bands raised by HSE06's shift. Tauc's line is fitted where α is 100,000 to 400,000 per cm. The index is at 1550 nm, from that spectrum alone. The index leaves out the defects' absorption, below the Tauc gap or under 0.25 eV in r²SCAN. A nearly gapless cell's index can be a fifth from the others'.", "check_against_measurements": {"summary": "Against measurements on chalcogenide films and glasses, this method's mean error, and its root-mean-square error in a change, were: density 3% low and 4% (32 cases, and 1 with no value); Young's modulus 14% low and 20% (32 cases); index 7% high and 11% (18 cases); dielectric constant κ 4% high and 24% (8 cases, and 2 with no value); Tauc gap 22% low and 29% (27 cases). Over amorphous materials of all sorts, they were 1% high and 2% for 50 bond lengths, and 1% high and 13% for 53 coordination numbers. Between like materials the Tauc gap did no better than predicting no change. There were too few cases to judge dielectric constant κ. No formation energy or thermal conductivity was compared.", "properties": {"density": {"bar": "met", "least_change_taken_as_resolved": "10%"}, "Young's modulus": {"bar": "missed, with an error in a change of 20%, against a bar of 13% and 44% for predicting no change", "least_change_taken_as_resolved": "22%"}, "refractive index": {"bar": "missed, with an error in a change of 11%, against a bar of 3.5% and 22% for predicting no change", "least_change_taken_as_resolved": "13%"}, "mean bond length": {"bar": "missed, with an error in a change of 2.7% among films, against a bar of 2% and 22% for predicting no change", "least_change_taken_as_resolved": "4%"}, "mean coordination number": {"bar": "missed, with an error in a change of 13% (15% among films), against a bar of 10% and 69% for predicting no change", "least_change_taken_as_resolved": "17%"}}, "failed": {"Tauc gap, between like materials": "an error in a change of 29%, against a bar of 9% and 24% for predicting no change"}}, "atoms_in_the_cell": {"As": 22, "Ge": 37, "Te": 38}, "density_g_per_cm3": 5.339, "youngs_modulus_gpa": 31.2, "mean_coordination": 3.093, "mean_bond_length_angstrom": 2.622, "formation_energy_ev_per_atom": 0.085, "bulk_modulus_gpa": 21.315, "shear_modulus_gpa": 12.42, "failures": [], "structure_from_the_learned_potential": {"cubic_cell_side_angstrom": 14.22, "positions_angstrom": {"As": [[7.438, 7.755, 1.79], [1.166, 5.504, 13.159], [6.161, 9.453, 3.04], [10.404, 0.018, 10.823], [7.526, 5.858, 7.431], [10.051, 2.775, 4.586], [11.707, 1.469, 5.911], [0.598, 3.643, 0.542], [10.397, 11.951, 9.972], [11.13, 7.749, 9.668], [11.739, 8.565, 11.904], [4.788, 2.538, 8.087], [4.321, 13.676, 12.108], [13.239, 2.789, 11.138], [7.396, 0.112, 5.037], [0.76, 8.653, 8.019], [10.557, 10.719, 12.132], [7.938, 6.986, 11.94], [8.364, 2.034, 6.255], [5.32, 6.921, 7.151], [10.092, 1.246, 7.827], [6.577, 10.464, 13.148]], "Ge": [[1.984, 2.342, 13.251], [9.458, 10.962, 4.446], [0.989, 14.047, 5.055], [6.598, 8.055, 13.686], [7.618, 4.683, 12.791], [4.384, 9.478, 10.013], [2.157, 2.708, 2.426], [12.637, 9.257, 8.449], [12.391, 6.531, 3.069], [3.051, 0.118, 1.873], [3.367, 2.01, 6.113], [11.26, 12.552, 1.06], [11.173, 13.405, 4.862], [9.417, 8.935, 0.912], [0.629, 6.213, 2.688], [3.585, 13.152, 7.813], [8.881, 11.401, 0.337], [6.427, 9.125, 7.079], [13.727, 0.882, 1.501], [12.645, 12.032, 6.486], [4.22, 11.434, 13.274], [11.122, 5.266, 13.689], [3.143, 8.336, 1.014], [9.998, 7.424, 13.236], [6.538, 3.673, 6.722], [14.007, 3.428, 6.555], [4.361, 2.796, 13.83], [13.121, 5.039, 12.274], [12.879, 6.061, 10.033], [12.601, 0.08, 12.169], [12.801, 3.892, 8.859], [7.732, 9.124, 4.957], [6.348, 13.177, 10.773], [0.373, 7.155, 6.078], [4.879, 4.925, 0.847], [3.169, 3.92, 4.448], [6.438, 10.663, 10.684]], "Te": [[2.541, 13.158, 10.278], [4.133, 10.393, 7.525], [5.431, 0.854, 0.935], [13.25, 12.793, 2.896], [11.314, 0.927, 0.206], [2.056, 5.168, 6.683], [8.416, 6.566, 5.04], [7.365, 11.812, 2.648], [7.413, 4.406, 1.136], [8.652, 12.55, 6.546], [1.614, 2.934, 10.762], [12.927, 11.848, 9.254], [2.607, 9.798, 11.899], [14.108, 2.532, 3.779], [11.588, 9.656, 6.114], [3.927, 6.405, 2.811], [0.995, 11.598, 6.285], [1.094, 8.514, 4.023], [1.106, 6.899, 9.918], [10.232, 3.789, 8.478], [12.757, 11.608, 13.271], [4.316, 6.818, 13.248], [6.129, 0.169, 8.388], [3.267, 11.536, 1.472], [4.783, 6.895, 9.707], [1.299, 14.104, 13.705], [5.868, 3.538, 4.235], [11.379, 8.965, 2.586], [3.737, 14.004, 4.686], [11.038, 4.558, 1.964], [9.856, 3.516, 12.275], [5.681, 3.321, 11.637], [0.531, 7.625, 0.398], [8.089, 9.482, 9.069], [12.221, 6.018, 5.704], [9.085, 0.79, 3.075], [8.262, 14.033, 12.361], [1.178, 1.211, 7.463]]}}, "structure_relaxed_by_dft": {"cubic_cell_side_angstrom": 14.188, "positions_angstrom": {"As": [[7.435, 7.712, 1.708], [1.285, 5.511, 13.017], [6.09, 9.415, 2.889], [10.272, 0.05, 10.859], [7.534, 5.899, 7.472], [9.97, 2.905, 4.786], [11.792, 1.469, 5.805], [0.846, 3.844, 0.682], [10.136, 11.962, 9.996], [11.053, 7.623, 9.614], [11.716, 8.559, 11.782], [4.788, 2.443, 8.146], [3.859, 13.666, 11.956], [13.277, 2.707, 11.093], [7.396, 0.124, 4.983], [0.771, 8.823, 8.115], [10.336, 10.609, 12.085], [8.057, 6.939, 11.857], [8.345, 1.941, 6.404], [5.287, 6.845, 7.063], [10.253, 1.078, 7.751], [6.545, 10.505, 13.061]], "Ge": [[2.003, 2.33, 13.293], [9.381, 10.923, 4.364], [0.99, 14.025, 4.953], [6.643, 8.062, 13.551], [7.683, 4.654, 12.747], [4.375, 9.459, 9.958], [2.613, 2.84, 2.328], [12.514, 9.19, 8.372], [12.541, 6.528, 3.078], [3.246, 0.132, 1.873], [3.42, 1.98, 6.107], [11.118, 12.412, 1.25], [11.136, 13.463, 4.631], [9.432, 8.919, 0.892], [0.886, 6.22, 2.674], [2.878, 13.095, 7.887], [8.805, 11.35, 0.265], [6.351, 9.073, 7.013], [13.54, 0.758, 1.515], [12.485, 12.144, 6.517], [4.146, 11.459, 13.245], [11.224, 5.243, 13.756], [3.238, 8.386, 0.738], [10.063, 7.382, 13.228], [6.561, 3.662, 6.84], [13.854, 3.51, 6.468], [4.427, 2.712, 13.757], [13.169, 4.946, 12.258], [12.837, 6.0, 10.042], [12.483, 14.183, 12.23], [12.828, 3.829, 8.842], [7.639, 9.096, 4.871], [6.094, 13.336, 10.749], [0.543, 7.277, 6.15], [4.862, 4.881, 0.881], [3.178, 3.981, 4.607], [6.367, 10.793, 10.583]], "Te": [[1.962, 12.766, 10.374], [4.112, 10.368, 7.444], [5.626, 0.696, 0.694], [13.367, 12.642, 2.918], [11.022, 0.776, 0.264], [2.053, 5.198, 6.89], [8.455, 6.564, 5.07], [7.315, 11.806, 2.561], [7.424, 4.411, 1.128], [8.659, 12.52, 6.465], [1.685, 2.884, 10.775], [12.658, 11.763, 9.272], [2.641, 9.64, 11.949], [0.287, 2.327, 3.554], [11.515, 9.717, 6.034], [4.021, 6.564, 2.744], [0.9, 11.538, 6.425], [1.209, 8.573, 4.019], [1.078, 6.947, 9.971], [10.239, 3.64, 8.469], [12.522, 11.524, 13.245], [4.41, 6.705, 13.107], [5.888, 0.04, 8.209], [3.292, 11.532, 1.552], [4.784, 6.851, 9.633], [1.281, 14.076, 13.929], [5.86, 3.65, 4.351], [11.512, 8.942, 2.431], [3.796, 13.919, 4.748], [11.043, 4.577, 2.099], [9.974, 3.515, 12.264], [5.675, 3.419, 11.543], [0.579, 7.585, 0.337], [8.024, 9.474, 9.015], [12.363, 6.123, 5.811], [9.046, 1.071, 3.093], [8.116, 14.14, 12.382], [1.229, 1.221, 7.453]]}}, "run_times": ["melt and quench on a learned NEP in LAMMPS, and an anneal on PET-MAD-S 1.6, 6 runs (97 to 103 atoms): 730 to 1,059 s each on 4 vCPUs (AMD EPYC, Intel Xeon).", "r²SCAN+rVV10 relaxation in VASP, 6 runs (97 to 103 atoms): 536 to 1,422 s each on 16 vCPUs (AMD EPYC, Intel Xeon).", "r²SCAN response to a field in VASP, 3 runs (97 to 103 atoms): 2,798 to 3,577 s each on 16 vCPUs (AMD EPYC).", "r²SCAN+rVV10 force constants in VASP, 3 runs (97 to 103 atoms): 661 to 950 s each on 16 vCPUs (AMD EPYC, Intel Xeon).", "r²SCAN+rVV10 elastic constants in VASP, 6 runs (97 to 103 atoms): 694 to 1,572 s each on 16 vCPUs (AMD EPYC).", "HSE06 levels in VASP, 4 runs (97 to 103 atoms): 201 to 470 s each on 16 vCPUs (AMD EPYC, Intel Xeon).", "r²SCAN optical spectrum in VASP, 4 runs (97 to 103 atoms): 552 to 908 s each on 16 vCPUs (AMD EPYC, Intel Xeon).", "r²SCAN response to a field in VASP, with no result: 105 s on 16 vCPUs (AMD EPYC)."]}